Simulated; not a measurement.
{"material": "amorphous B₆₅Si₂₄Al₁₁ oxide", "family": "silicate glasses and oxynitrides", "design": {"base": "B", "second": "Al", "second_percent": 11, "third": "Si", "third_percent": 24, "fourth": null, "fourth_percent": 0, "nitrogen": 0}, "nominal_atomic_percent": {"Al": 4.2, "B": 24.81, "O": 61.83, "Si": 9.16}, "method": "One cell of this glass, which learned potentials quenched from the melt and DFT then relaxed. One cell's values scatter about the glass's. Springs kept the hot anions from pairing. So fast a quench leaves more disorder than a real glass has, and the composition may really crystallise or unmix. VASP then calculated the cells in r²SCAN+rVV10 at one k-point, without spin. A cell counts as relaxed if no force is over 0.15 eV/Å. A learned potential proposes how the ions follow a strain or a field, and directions in which it slides are pinned. That can leave one cell's modulus a fifth too high. The moduli are Voigt's averages, an upper bound. Neighbours are counted within 1.32 times the cation's usual distance to its three nearest anions, and their means are over the cations. The mean bond length averages each kind of bond's median. The formation energy is from the elements' crystals and molecules, whose runs had their own cutoff and k-meshes, with no correction. The electrons' responses are plain r²SCAN's. The spectrum is of independent electrons on a finer mesh, with the empty bands raised by HSE06's shift. Tauc's line is fitted where α is 30,000 to 200,000 per cm, and no gap is given where it ends well below the cells' lowest transitions. The index is at 633 nm, from ε∞ in a finite field, with that spectrum's dispersion.", "check_against_measurements": {"summary": "Against measurements on dense films and bulk glasses of oxides and oxynitrides, this method's mean error, and its root-mean-square error in a change, were: density 1% low and 5% (45 cases); Young's modulus 18% low and 21% (29 cases); index 1% high and 3% (34 cases); dielectric constant κ 3% low and 37% (76 cases); Tauc gap 13% low and 23% (31 cases, and 1 with no value). Over amorphous materials of all sorts, they were 1% high and 2% for 50 bond lengths, and 1% high and 13% for 53 coordination numbers. No formation energy or thermal conductivity was compared.", "properties": {"density": {"bar": "met", "least_change_taken_as_resolved": "12%"}, "Young's modulus": {"bar": "missed, with an error in a change of 21% (23% among films), against a bar of 11% and 64% for predicting no change", "least_change_taken_as_resolved": "26%"}, "refractive index": {"bar": "missed, with an error in a change of 4.1% among films, against a bar of 3.5% and 19% for predicting no change", "least_change_taken_as_resolved": "7%"}, "dielectric constant κ": {"bar": "missed, with an error in a change of 37% (45% among films), against a bar of 15% and 90% for predicting no change", "least_change_taken_as_resolved": "57%"}, "Tauc gap": {"bar": "missed, with an error in a change of 23%, against a bar of 9% and 39% for predicting no change", "least_change_taken_as_resolved": "26%"}, "mean bond length": {"bar": "missed, with an error in a change of 2.7% among films, against a bar of 2% and 22% for predicting no change", "least_change_taken_as_resolved": "4%"}, "mean coordination number": {"bar": "missed, with an error in a change of 13% (15% among films), against a bar of 10% and 69% for predicting no change", "least_change_taken_as_resolved": "17%"}}}, "atoms_in_the_cell": {"Al": 4, "B": 24, "O": 60, "Si": 9}, "density_g_per_cm3": 2.095, "youngs_modulus_gpa": 24.697, "mean_coordination": 3.378, "mean_bond_length_angstrom": 1.491, "formation_energy_ev_per_atom": -2.682, "static_dielectric_constant": 4.029, "refractive_index": 1.493, "tauc_gap_ev": 7.514, "bulk_modulus_gpa": 13.271, "shear_modulus_gpa": 10.378, "electronic_dielectric_constant": 2.204, "hse06_gap_between_levels_at_gamma_ev": 6.857, "failures": [], "structure_from_the_learned_potential": {"cubic_cell_side_angstrom": 10.862, "positions_angstrom": {"Al": [[6.569, 4.613, 0.302], [6.602, 10.664, 7.822], [1.17, 3.545, 0.614], [0.542, 4.349, 8.684]], "B": [[10.42, 3.397, 3.146], [8.452, 0.584, 9.779], [6.888, 4.068, 5.499], [7.419, 6.063, 7.071], [4.208, 1.117, 1.24], [5.062, 1.427, 3.315], [7.185, 8.269, 5.886], [7.296, 10.651, 5.394], [1.945, 8.164, 0.644], [8.366, 8.864, 1.977], [10.415, 8.607, 6.382], [0.248, 1.423, 4.486], [0.913, 6.652, 7.17], [0.313, 6.264, 10.827], [3.302, 3.617, 7.865], [5.992, 1.925, 5.629], [8.783, 6.675, 0.763], [9.732, 5.616, 2.876], [7.278, 6.429, 9.441], [4.124, 1.229, 8.637], [6.562, 4.592, 3.095], [3.388, 8.615, 2.876], [7.116, 10.778, 2.926], [3.84, 4.753, 0.496]], "O": [[5.575, 1.077, 8.811], [8.899, 5.74, 1.828], [7.735, 10.832, 4.166], [6.065, 0.736, 2.688], [10.603, 6.608, 3.271], [0.796, 0.596, 8.305], [3.703, 10.769, 0.902], [7.539, 5.638, 8.355], [2.541, 8.288, 1.864], [6.63, 4.018, 1.896], [1.144, 2.097, 10.539], [7.535, 9.589, 6.205], [9.98, 6.869, 0.006], [4.37, 8.807, 10.047], [7.697, 5.904, 10.667], [6.514, 8.043, 4.73], [0.397, 3.536, 2.111], [1.943, 10.369, 6.028], [6.508, 0.689, 6.15], [7.442, 0.968, 10.667], [2.177, 6.433, 6.661], [8.14, 7.903, 1.08], [6.521, 7.538, 9.436], [3.346, 0.269, 9.179], [9.736, 0.831, 10.122], [6.055, 5.856, 3.294], [0.145, 5.709, 7.719], [3.207, 9.701, 3.715], [7.446, 7.41, 6.882], [8.101, 0.017, 8.606], [4.903, 5.323, 0.133], [10.255, 2.23, 3.838], [10.276, 9.954, 6.544], [0.225, 1.449, 5.859], [2.823, 4.144, 0.885], [7.466, 9.915, 1.975], [3.99, 1.649, 2.512], [2.245, 3.999, 8.567], [0.874, 8.824, 4.107], [4.511, 6.453, 5.426], [9.393, 8.918, 2.881], [4.366, 6.976, 8.028], [1.095, 0.57, 3.802], [0.456, 7.95, 7.129], [0.474, 4.904, 10.451], [1.466, 6.934, 0.28], [3.771, 2.291, 7.904], [4.903, 1.865, 0.329], [9.693, 7.972, 5.369], [5.104, 1.856, 4.62], [4.007, 4.502, 7.07], [5.482, 9.371, 7.793], [10.442, 2.928, 8.618], [1.939, 9.223, 10.619], [6.47, 3.005, 6.273], [4.446, 7.797, 3.116], [6.58, 3.373, 9.958], [7.286, 5.258, 5.995], [9.695, 4.462, 3.603], [6.908, 3.823, 4.174]], "Si": [[5.367, 7.006, 4.172], [0.623, 0.165, 6.78], [10.337, 8.074, 3.869], [3.338, 10.011, 10.369], [0.105, 1.617, 9.395], [1.806, 10.108, 4.418], [6.194, 1.863, 10.21], [5.169, 8.162, 8.789], [3.737, 6.095, 6.814]]}}, "structure_relaxed_by_dft": {"cubic_cell_side_angstrom": 10.779, "positions_angstrom": {"Al": [[6.489, 4.549, 0.259], [6.541, 10.53, 7.698], [1.138, 3.498, 0.688], [0.527, 4.218, 8.651]], "B": [[10.455, 3.56, 3.321], [8.305, 0.557, 9.75], [7.006, 4.02, 5.412], [7.582, 6.006, 6.963], [4.085, 1.164, 1.175], [4.918, 1.508, 3.246], [7.308, 8.179, 5.757], [7.161, 10.593, 5.282], [1.941, 8.056, 0.724], [8.215, 8.868, 1.812], [10.227, 8.536, 6.227], [0.443, 1.591, 4.719], [0.861, 6.472, 6.974], [0.312, 6.18, 0.01], [3.236, 3.503, 7.764], [5.887, 1.973, 5.556], [8.684, 6.617, 0.752], [9.703, 5.736, 2.891], [7.307, 6.312, 9.322], [4.036, 1.127, 8.487], [6.597, 4.463, 3.032], [3.403, 8.547, 2.935], [6.943, 10.729, 2.815], [3.789, 4.735, 0.522]], "O": [[5.482, 1.036, 8.67], [8.802, 5.749, 1.887], [7.59, 10.745, 4.046], [5.899, 0.785, 2.616], [10.576, 6.78, 3.124], [0.748, 0.416, 8.453], [3.657, 10.689, 0.884], [7.692, 5.567, 8.246], [2.525, 8.245, 1.94], [6.605, 3.89, 1.823], [1.094, 1.993, 10.628], [7.425, 9.549, 6.114], [9.907, 6.809, 0.027], [4.363, 8.677, 10.009], [7.677, 5.79, 10.574], [6.629, 7.878, 4.619], [0.38, 3.593, 2.185], [1.935, 10.194, 6.125], [6.37, 0.708, 6.044], [7.269, 0.992, 10.586], [2.151, 6.341, 6.488], [7.992, 7.841, 0.991], [6.479, 7.365, 9.293], [3.292, 0.165, 9.065], [9.574, 0.751, 10.192], [5.991, 5.682, 3.261], [0.164, 5.515, 7.593], [3.235, 9.625, 3.799], [7.592, 7.36, 6.792], [7.999, 0.008, 8.551], [4.852, 5.312, 0.166], [10.398, 2.497, 4.171], [10.16, 9.846, 6.588], [0.314, 1.434, 6.075], [2.781, 4.12, 0.917], [7.25, 9.857, 1.85], [3.853, 1.732, 2.434], [2.235, 3.879, 8.556], [0.775, 9.043, 4.012], [4.574, 6.39, 5.421], [9.315, 9.038, 2.616], [4.254, 6.852, 8.005], [1.34, 0.823, 3.992], [0.304, 7.72, 6.842], [0.455, 4.825, 10.391], [1.465, 6.814, 0.394], [3.643, 2.154, 7.716], [4.733, 1.916, 0.227], [9.456, 8.115, 5.124], [4.996, 1.963, 4.542], [3.927, 4.397, 6.97], [5.423, 9.232, 7.72], [10.344, 2.793, 8.657], [1.918, 9.078, 10.57], [6.425, 3.038, 6.19], [4.479, 7.738, 3.125], [6.436, 3.378, 9.765], [7.454, 5.202, 5.884], [9.758, 4.665, 3.734], [7.083, 3.733, 4.086]], "Si": [[5.41, 6.895, 4.131], [0.625, 0.074, 6.902], [10.216, 8.246, 3.672], [3.309, 9.873, 10.296], [0.059, 1.498, 9.484], [1.859, 10.138, 4.484], [6.046, 1.872, 10.05], [5.116, 8.027, 8.722], [3.701, 6.0, 6.735]]}}, "run_times": ["melt and quench on the learned potential PET-MAD-S 1.6 (with VASP's single points, to correct its pressure), 6 runs (97 to 102 atoms): 4,112 to 6,960 s each on 4 vCPUs (AMD EPYC, Intel Xeon).", "r²SCAN+rVV10 relaxation in VASP, 6 runs (97 to 102 atoms): 311 to 731 s each on 16 vCPUs (AMD EPYC, Intel Xeon).", "r²SCAN response to a field in VASP, 4 runs (97 atoms): 1,112 to 1,665 s each on 16 vCPUs (AMD EPYC, Intel Xeon).", "r²SCAN response to a field in VASP (again, by damped steps, as the Born charges had missed their sum rule), 4 runs (97 atoms): 1,707 to 2,122 s each on 16 vCPUs (AMD EPYC).", "r²SCAN+rVV10 force constants in VASP, 4 runs (97 atoms): 498 to 729 s each on 16 vCPUs (AMD EPYC, Intel Xeon).", "r²SCAN+rVV10 elastic constants in VASP, 5 runs (97 atoms): 807 to 1,381 s each on 16 vCPUs (AMD EPYC, Intel Xeon).", "HSE06 levels in VASP, 4 runs (97 atoms): 94 to 146 s each on 16 vCPUs (AMD EPYC, Intel Xeon).", "r²SCAN optical spectrum in VASP, 4 runs (97 atoms): 239 to 523 s each on 16 vCPUs (AMD EPYC, Intel Xeon).", "r²SCAN+rVV10 elastic constants in VASP, with no result: 906 s on 16 vCPUs (AMD EPYC)."]}